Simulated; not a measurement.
{"formula": "TiPtAl", "space_group": "P6_3/mmc", "property": "plasma frequency and Fermi velocity", "method": {"name": "r²SCAN", "program": "The DFT code and BoltzTraP2 26.3.1", "known_error": "In our tests on 28 metals, its plasma frequencies missed the measured ones by 13% in the median and were mostly too high, most of all in the magnets Fe and FeSn, at 1.7 and 2.6 times the measured."}, "notes": ["BoltzTraP2 interpolated the bands from 240 irreducible k-points. The sums over the Fermi surface are at 300 K, without spin–orbit coupling. The plasma frequency is Drude's, unscreened. All electrons are taken to have one mean free path λ, which isn't calculated. Correlations that make electrons heavier are left out.", "These are the figures of the magnetic order that is given, and can change much with that order.", "The remaining notes are on the crystal's structure and ground state.", "A real form can lie above another if it is made at high pressure or temperature. DFT can also misrank two forms, as r²SCAN puts rutile above anatase, and hcp Co above bcc.", "r²SCAN can give a metal moments that are too large, or that the real one lacks, and can choose the wrong order."], "caution": "The crystal's structure or ground state is in some doubt; see the notes after the results.", "values": {"plasma_frequency_eV": 3.43, "rms_fermi_velocity_1e5_m_per_s": 3.89, "resistivity_times_mean_free_path_1e-16_ohm_m2": 17.4, "lowest_plasma_frequency_eV": 3.04, "highest_plasma_frequency_eV": 3.62, "resistivity_times_mean_free_path_along_best_axis_1e-16_ohm_m2": 16.2, "resistivity_times_mean_free_path_along_worst_axis_1e-16_ohm_m2": 20.7}, "structure": {"cell": {"a": 4.395, "c": 5.496}, "sites": [["Ti", "2a", 0, 0, 0], ["Pt", "2c", "1/3", "2/3", 0.25], ["Al", "2d", "1/3", "2/3", 0.75]], "relaxed_in": "r²SCAN", "starting_structure": "a calculated one from the Materials Project"}, "ground_state": {"method": "r²SCAN", "program": "dft", "energy_above_hull_meV_per_atom": 9, "magnetic_order": "antiferromagnetic"}, "notes_on_the_results": {"notes": ["The plasma frequency is 3.62 eV in the ab plane and 3.04 along c, with a root mean square of 3.43.", "The resistivity times λ is 16.2 × 10⁻¹⁶ Ω m² in the ab plane and 20.7 along c, with a harmonic mean of 17.4.", "The remaining notes are on the crystal's structure and ground state.", "The crystal lies 9 meV per atom above another structure of this formula, one built by analogy with a form of HfPtAl, in space group P-62c.", "In its magnetic order, a distortion shifts atoms by up to 0.02 Å, which is averaged out in the structure that is given."]}, "run_times": {"this_property": ["r²SCAN single point with band energies, 5 runs (12 atoms, 864 k-points, spin-polarised): from 58 s (bands at 108 k-points) to 2.1 min (bands at 320 k-points) on 16 vCPUs (AMD EPYC), summing to 6.7 min.", "BoltzTraP2, band interpolation and Boltzmann transport, 3 runs (12 atoms, 20 bands): from 5 s (48 irreducible k-points) to 8 s (240 irreducible k-points) on 4 vCPUs (AMD EPYC), summing to 19 s.", "Together these used 1.8 vCPU-hours."]}}